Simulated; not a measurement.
{"material": "amorphous SiO₂/largely crystalline HfO₂ with an oxide layer of 50% Ca and 50% Dy", "family": "dipole layers between amorphous silica and largely crystalline hafnia", "design": {"dopant": "Ca", "codopant": "Dy", "share": 50}, "added_cations_1e14_per_cm2": {"Ca": 3.63, "Dy": 3.63}, "method": "Learned potentials made this structure. NEP89 quenched the two films, and PET-MAD relaxed them, and then, with every mass set to 25 u, melted the middle of the stack at 5000 K, held it at 3200 K for 4.5 ps, cooled it to 1400 K in 9 ps and then to 100 K, and relaxed it. r²SCAN in our DFT code at 500 eV (PAW, Γ point, dipole correction) then relaxed it for up to 12 steps, towards 0.12 eV/Å. Atoms tagged 0 stayed where the potentials put them, and those tagged 2 moved as one body. The undoped stacks' and crystalline oxides' values were calculated beforehand in our DFT code, with the same PAW files. A threshold shift is the vacuum step of a blank, which is the same stack with a layer of HfO₂, less this stack's. The learned potential is poor for open 4f shells, so it melted Y in place of Dy, and only the DFT relaxation tells the two apart. There Dy is trivalent, with its 4f electrons held in the core, so their levels are left out of the gap.", "check_against_measurements": "This method missed its check: for six elements, differences between mean shifts were 0.32 V off, where 0.25 was allowed and predicting no change gives 0.44. That supports a large change's direction, and not its size. The other quantities are unchecked. No measured shift was compared for Ca. Measured with Dy alone, in other stacks: about −0.25 V from a 1 nm cap, of which an unknown share reached the interface (Van Elshocht et al., Journal of Vacuum Science and Technology B 27, 209, 2009).", "limits": "There is no silicon channel, gate metal or fixed charge, and the layer was put at the interface by hand. The potentials have no explicit long-range electrostatics. PET-MAD's energies favour large dipoles more than r²SCAN's do, so it probably exaggerates differences between layers. The slab's free faces can set its gap. The melt's height is fixed by an assumed volume for each oxide, which the added thickness mostly repeats.", "note": "This is one small glass. Its step scatters from glass to glass by 0.6 to 1.2 V, depending on the layer, so only the mean of many is a prediction. A state's shares are as our DFT code divides it among the atoms, and another division would give other shares.", "caution": "Some of these results are doubtful; see the notes after them.", "zero_of_the_shifts": "The blank only adds HfO₂ to HfO₂, which should shift nothing, yet its vacuum step lies 0.26 ± 0.05 V from that of the stack with no layer, for an unknown cause. So the zero of these shifts is unsure by about that much, and those from the blank were mostly more negative than the measured ones.", "threshold_shift_of_all_cells_V": {"mean": -0.68, "standard_error": 0.082, "cells": 128, "mean_from_the_stack_with_no_layer": -0.415}, "r2SCAN": {"vacuum_step_hafnia_less_silica_eV": -1.387, "slab_gap_eV": 3.594, "highest_filled_state_shares": {"O": 0.95, "Si": 0.02, "Hf": 0.01, "Ca": 0.01, "Dy": 0.01}, "lowest_empty_state_shares": {"O": 0.46, "Si": 0.0, "Hf": 0.54, "Ca": 0.0, "Dy": 0.0}, "threshold_shift_V": 0.297, "largest_force_left_eV_per_angstrom": 0.169, "dopants": {"Ca": {"effective_coordination_number": 5.64, "oxygen_bond_angstrom": 2.406, "share_of_its_oxygens_on_Si": 0.52, "share_of_its_oxygens_on_Hf": 0.48}, "Dy": {"effective_coordination_number": 4.96, "oxygen_bond_angstrom": 2.235, "share_of_its_oxygens_on_Si": 0.5, "share_of_its_oxygens_on_Hf": 0.56}}, "Si_O_Si_bridges": 42, "oxygens_on_one_Si": 12, "O_O_bonds": 0}, "structure_from_the_learned_potentials": {"cell_angstrom": [10.5, 10.5, 29.0], "elements": "O O O Si O O Si Si O O O O O O Si O O Si Si O O O Si O O Si Si Si Si O O O Si Si O O O O O O O O O Si O Si O O O O O O Si Si Si O Si O Si O Si O O Si O Si Si O O O O O O O Hf Hf O O O Hf O O O Hf O Hf Hf O O O O Hf O Hf O O Hf O Hf O Hf O O Hf O Hf O O O O O O Hf O O O O Hf Hf Hf O O O O O Hf O Hf O O O Hf Hf Hf O O Hf O Hf O O O O O O O Ca Dy Ca Ca O Dy O O O Dy Dy O Ca O O O", "tags": "010101000100110001111001111100000010100001110011001100111000000011110011212111122111122221111111211112222122122221112211222111121211211221221121111111111111111111", "positions_angstrom": [[1.491, 1.993, 8.869], [2.071, 4.149, 10.28], [9.067, 2.102, 5.363], [6.152, 9.455, 10.739], [9.126, 8.83, 7.52], [2.75, 6.502, 12.99], [10.117, 4.784, 8.244], [3.852, 3.66, 6.532], [1.049, 8.034, 7.587], [7.364, 10.148, 9.884], [8.272, 7.332, 5.52], [5.706, 0.946, 8.09], [7.275, 2.196, 9.776], [0.457, 10.11, 8.944], [5.2, 6.271, 7.146], [8.322, 10.027, 5.325], [3.523, 3.583, 8.092], [1.066, 0.757, 9.873], [2.304, 6.21, 14.544], [5.622, 3.986, 14.559], [1.104, 8.546, 12.104], [2.605, 4.09, 5.619], [10.39, 8.672, 8.523], [2.374, 0.21, 10.696], [9.132, 7.234, 12.246], [7.248, 2.907, 11.25], [9.688, 1.326, 12.378], [0.757, 4.801, 10.941], [1.323, 4.971, 5.994], [8.034, 4.657, 5.717], [4.728, 7.453, 6.14], [4.507, 6.543, 8.594], [7.152, 0.854, 8.841], [3.943, 8.838, 6.436], [3.253, 7.854, 10.613], [4.949, 4.838, 6.442], [10.022, 4.694, 9.83], [9.481, 3.463, 7.54], [6.614, 1.457, 5.644], [8.233, 0.871, 7.622], [0.058, 4.29, 5.254], [6.124, 2.442, 12.309], [3.445, 1.356, 12.812], [4.112, 7.965, 9.253], [1.112, 4.947, 7.622], [1.286, 8.006, 5.975], [10.494, 1.243, 10.952], [3.83, 2.251, 10.257], [4.82, 10.1, 6.01], [6.773, 6.34, 7.407], [8.624, 2.536, 12.13], [9.87, 7.963, 9.893], [9.26, 3.594, 5.923], [5.319, 1.043, 6.499], [2.72, 3.002, 9.35], [6.697, 8.457, 11.852], [3.715, 0.991, 11.271], [9.29, 6.03, 7.605], [9.034, 8.709, 5.896], [0.013, 8.662, 5.246], [8.076, 6.075, 6.524], [2.578, 8.879, 5.586], [1.52, 6.485, 5.497], [8.101, 0.973, 5.999], [5.615, 8.431, 9.595], [2.68, 7.918, 12.158], [10.455, 7.57, 11.423], [0.986, 6.392, 10.996], [3.565, 8.89, 8.015], [4.25, 2.17, 6.103], [5.005, 0.017, 11.095], [0.275, 1.697, 13.56], [6.989, 5.398, 23.047], [9.579, 8.297, 18.328], [4.276, 5.635, 23.147], [4.736, 9.306, 19.106], [4.029, 2.846, 16.415], [0.924, 6.411, 17.484], [1.918, 3.284, 19.556], [4.393, 1.732, 23.186], [8.3, 0.283, 23.189], [3.734, 0.663, 18.488], [6.336, 7.314, 14.964], [9.463, 9.802, 19.475], [8.796, 6.113, 16.82], [7.058, 7.325, 22.361], [1.494, 3.591, 21.578], [5.355, 7.348, 23.58], [0.074, 3.515, 23.166], [7.1, 6.781, 18.824], [3.439, 6.744, 15.642], [10.341, 7.662, 16.35], [3.324, 0.096, 15.491], [2.246, 10.416, 17.084], [0.345, 1.934, 21.01], [8.578, 8.493, 15.755], [9.651, 9.105, 22.982], [6.202, 5.257, 16.998], [2.679, 6.776, 18.258], [6.327, 0.167, 19.581], [0.183, 2.174, 18.83], [8.117, 8.083, 23.754], [8.404, 6.208, 21.216], [9.267, 5.135, 22.741], [5.784, 1.982, 21.754], [3.499, 2.68, 18.324], [2.807, 2.142, 22.105], [4.987, 5.422, 21.332], [5.17, 3.052, 19.303], [2.422, 5.048, 22.584], [3.071, 0.024, 23.346], [8.576, 9.039, 21.272], [6.478, 3.904, 21.599], [8.874, 3.917, 15.003], [3.465, 9.654, 20.961], [3.762, 5.01, 17.999], [10.35, 6.795, 23.227], [4.266, 8.962, 22.816], [4.432, 4.707, 15.892], [7.045, 2.021, 19.046], [4.724, 3.682, 23.661], [5.584, 0.043, 23.307], [8.112, 3.322, 22.645], [1.769, 6.858, 19.954], [0.864, 9.38, 16.089], [5.634, 5.536, 19.046], [0.816, 10.478, 19.609], [9.478, 1.827, 22.523], [7.289, 4.07, 19.811], [0.299, 0.377, 23.134], [9.037, 0.954, 18.454], [8.153, 4.172, 16.778], [6.92, 0.142, 21.681], [7.158, 7.441, 16.794], [2.482, 4.598, 14.827], [2.97, 7.375, 23.042], [1.78, 0.246, 21.613], [3.015, 8.752, 17.934], [1.386, 6.852, 21.835], [5.891, 8.796, 21.413], [9.583, 3.694, 18.16], [0.158, 5.111, 21.152], [0.928, 8.821, 21.95], [8.293, 1.411, 20.817], [9.079, 10.408, 12.782], [5.714, 8.828, 17.331], [7.369, 4.68, 13.444], [4.677, 8.818, 15.086], [1.758, 10.422, 13.706], [9.476, 6.042, 19.195], [4.527, 7.218, 19.296], [0.448, 3.685, 14.324], [3.427, 8.925, 13.155], [0.774, 6.668, 14.773], [1.468, 1.807, 17.39], [5.155, 1.753, 14.133], [7.793, 8.992, 13.711], [6.103, 10.281, 14.338], [7.639, 6.686, 10.502], [7.258, 4.553, 11.173], [7.096, 2.52, 17.2], [0.343, 4.3, 12.374]]}, "structure_after_r2SCAN": {"cell_angstrom": [10.5, 10.5, 29.0], "elements": "O O O Si O O Si Si O O O O O O Si O O Si Si O O O Si O O Si Si Si Si O O O Si Si O O O O O O O O O Si O Si O O O O O O Si Si Si O Si O Si O Si O O Si O Si Si O O O O O O O Hf Hf O O O Hf O O O Hf O Hf Hf O O O O Hf O Hf O O Hf O Hf O Hf O O Hf O Hf O O O O O O Hf O O O O Hf Hf Hf O O O O O Hf O Hf O O O Hf Hf Hf O O Hf O Hf O O O O O O O Ca Dy Ca Ca O Dy O O O Dy Dy O Ca O O O", "tags": "010101000100110001111001111100000010100001110011001100111000000011110011212111122111122221111111211112222122122221112211222111121211211221221121111111111111111111", "positions_angstrom": [[1.491, 1.993, 8.869], [2.123, 4.079, 10.32], [9.067, 2.102, 5.363], [6.128, 9.441, 10.701], [9.126, 8.83, 7.52], [3.042, 6.462, 12.722], [10.117, 4.784, 8.244], [3.852, 3.66, 6.532], [1.049, 8.034, 7.587], [7.345, 10.174, 9.906], [8.272, 7.332, 5.52], [5.706, 0.946, 8.09], [7.336, 2.228, 9.697], [0.492, 10.085, 8.974], [5.2, 6.271, 7.146], [8.322, 10.027, 5.325], [3.523, 3.583, 8.092], [1.033, 0.788, 9.874], [2.696, 6.153, 14.289], [6.417, 4.153, 14.219], [1.142, 8.457, 12.088], [2.605, 4.09, 5.619], [10.39, 8.672, 8.523], [2.281, 0.318, 10.836], [9.183, 7.051, 12.183], [7.19, 2.896, 11.187], [9.683, 1.334, 12.258], [0.799, 4.757, 10.907], [1.323, 4.971, 5.994], [8.034, 4.657, 5.717], [4.728, 7.453, 6.14], [4.507, 6.543, 8.594], [7.152, 0.854, 8.841], [3.943, 8.838, 6.436], [3.258, 7.954, 10.536], [4.949, 4.838, 6.442], [10.051, 4.639, 9.827], [9.481, 3.463, 7.54], [6.614, 1.457, 5.644], [8.233, 0.871, 7.622], [0.058, 4.29, 5.254], [5.997, 2.269, 12.024], [3.514, 1.454, 12.808], [4.145, 7.982, 9.217], [1.112, 4.947, 7.622], [1.286, 8.006, 5.975], [10.364, 1.375, 10.779], [3.873, 2.186, 10.166], [4.82, 10.1, 6.01], [6.773, 6.34, 7.407], [8.552, 2.521, 12.142], [9.879, 7.94, 9.883], [9.26, 3.594, 5.923], [5.319, 1.043, 6.499], [2.74, 2.962, 9.333], [6.686, 8.405, 11.771], [3.74, 1.027, 11.278], [9.29, 6.03, 7.605], [9.034, 8.709, 5.896], [0.013, 8.662, 5.246], [8.076, 6.075, 6.524], [2.578, 8.879, 5.586], [1.52, 6.485, 5.497], [8.101, 0.973, 5.999], [5.667, 8.418, 9.516], [2.764, 7.936, 12.088], [10.5, 7.492, 11.372], [1.042, 6.342, 10.91], [3.565, 8.89, 8.015], [4.25, 2.17, 6.103], [4.897, -0.097, 11.041], [0.367, 1.622, 13.355], [7.575, 5.474, 22.63], [9.986, 8.418, 17.946], [4.863, 5.711, 22.73], [5.247, 9.444, 18.717], [4.695, 2.992, 15.976], [1.357, 6.568, 17.211], [2.472, 3.371, 19.133], [4.979, 1.808, 22.769], [8.887, 0.359, 22.772], [4.184, 0.786, 18.13], [6.534, 7.376, 14.838], [10.015, 9.928, 19.065], [9.25, 6.192, 16.489], [7.644, 7.401, 21.943], [2.081, 3.667, 21.16], [5.941, 7.424, 23.162], [0.661, 3.591, 22.749], [7.567, 6.845, 18.536], [3.803, 6.766, 15.366], [10.74, 7.703, 15.994], [3.639, 0.306, 15.285], [2.582, 10.516, 16.87], [0.938, 1.975, 20.582], [8.958, 8.506, 15.4], [10.237, 9.181, 22.565], [6.722, 5.325, 16.71], [3.204, 6.863, 17.785], [6.846, 0.281, 19.203], [0.719, 2.332, 18.414], [8.703, 8.159, 23.336], [8.99, 6.284, 20.798], [9.853, 5.21, 22.323], [6.37, 2.057, 21.336], [4.051, 2.821, 17.862], [3.393, 2.217, 21.687], [5.573, 5.498, 20.915], [5.684, 3.15, 18.891], [3.009, 5.123, 22.166], [3.658, 0.1, 22.929], [9.162, 9.114, 20.854], [7.065, 3.979, 21.181], [9.587, 3.902, 14.834], [4.022, 9.73, 20.551], [4.26, 5.091, 17.595], [10.936, 6.87, 22.809], [4.852, 9.038, 22.399], [5.134, 4.868, 15.427], [7.6, 2.1, 18.644], [5.31, 3.758, 23.244], [6.171, 0.118, 22.889], [8.698, 3.398, 22.228], [2.402, 7.0, 19.554], [1.264, 9.445, 15.787], [6.076, 5.618, 18.717], [1.418, 10.558, 19.03], [10.064, 1.903, 22.106], [7.836, 4.11, 19.398], [0.885, 0.453, 22.716], [9.594, 1.074, 18.042], [8.629, 4.244, 16.447], [7.507, 0.218, 21.263], [7.579, 7.514, 16.532], [3.013, 4.567, 14.506], [3.556, 7.451, 22.625], [2.366, 0.321, 21.196], [3.629, 8.833, 17.353], [1.973, 6.928, 21.418], [6.478, 8.872, 20.996], [10.064, 3.814, 17.838], [0.75, 5.185, 20.731], [1.515, 8.897, 21.532], [8.895, 1.462, 20.398], [9.125, 10.379, 12.567], [6.285, 9.026, 17.041], [8.479, 4.764, 13.051], [4.861, 8.905, 15.037], [1.88, 10.415, 13.61], [10.009, 6.119, 18.803], [5.016, 7.332, 18.851], [1.056, 3.456, 14.183], [3.486, 8.916, 13.126], [1.167, 6.6, 14.525], [1.92, 2.014, 16.888], [5.368, 1.789, 14.039], [7.874, 8.984, 13.536], [6.267, 10.31, 14.158], [7.48, 6.658, 10.415], [7.291, 4.528, 11.098], [7.611, 2.551, 16.804], [0.361, 4.288, 12.357]]}, "notes_on_the_results": {"known_limit": "Where our DFT code holds a lanthanide's 4f shell in the core, it uses pslibrary's PAW files with an added f projector. That projector was set by agreement with VASP, so a repeat in VASP isn't wholly independent. "}, "run_times": ["melt and quench of 2 cells with the learned potential PET-MAD, 64 runs (162 atoms): 2,986 to 5,353 s each on 4 vCPUs (AMD EPYC, Intel Xeon).", "r²SCAN relaxation in our DFT code, 128 runs (162 atoms): 137 to 1,012 s each on 16 vCPUs (AMD EPYC, Intel Xeon).", "HSE06 single point in our DFT code, 4 runs (162 atoms): 480 to 729 s each on 16 vCPUs (AMD EPYC)."]}